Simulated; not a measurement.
{"formula": "SrUVO6", "space_group": "P312", "property": "refractive index and optical absorption", "method": {"name": "r²SCAN+U by independent particles, moved to HSE06's gap, without excitons, local fields, phonons or spin–orbit coupling", "program": "dft", "known_error": "We have no test on magnets, and in our tests on 54 other crystals with direct gaps over 1.2 eV, it missed the refractive index measured below the gap by 3% on average."}, "notes": ["Spin–orbit coupling, which is left out, narrows the band gap by an estimated 0.06 eV, and may move the onsets by as much.", "The onsets share the error of HSE06's gap. In our tests on seven magnetic oxides of Ti or V, HSE06's gap was 0.9 to 2.2 eV wider than the measured one.", "Coordinates of k are in the reciprocal axes of the conventional cell.", "The remaining notes are on the crystal's structure and ground state.", "r²SCAN+U can choose the wrong magnetic order, or give one to a crystal that really has none.", "A U can give moments to a compound with one d electron that really has none, as it does the metal SrVO₃, and VO₂, whose ions really pair."], "caution": "The crystal's structure or ground state is in some doubt; see the notes after the results.", "values": {"refractive_index_at_long_wavelengths": 2.1, "electronic_permittivity": 4.41, "refractive_index_at_589_nm": 2.19, "refractive_index_at_589_nm_by_polarisation": {"across c": 2.29, "along c": 1.97}, "birefringence_at_long_wavelengths": 0.266, "birefringence_at_589_nm": 0.325, "abbe_number": null, "onset_of_direct_absorption_at_1_per_μm_eV": 2.7, "onset_above_band_gap_eV": 0.15, "onset_of_direct_absorption_at_10_per_μm_eV": 3.38, "direct_absorption_at_589_nm_per_μm": 0, "efficiency_of_an_ideal_solar_cell_0.5_μm_thick_by_direct_absorption_percent": 6.5}, "structure": {"cell": {"a": 5.399, "c": 5.249}, "sites": [["Sr", "1a", 0, 0, 0], ["U", "1d", "1/3", "2/3", 0.5], ["V", "1f", "2/3", "1/3", 0.5], ["O", "6l", 0.3822, 0.0188, 0.2977]], "relaxed_in": "r²SCAN+U (U = 1 eV on uranium and 1 eV on V)", "starting_structure": "a calculated one from the Alexandria database"}, "ground_state": {"method": "r²SCAN+U", "program": "dft", "energy_above_hull_meV_per_atom": 109, "magnetic_order": "ferromagnetic", "kind_of_order_is_decided_in_this_method": false}, "notes_on_the_results": {"notes": ["Every transition is moved up by 1.49 eV, which makes the least direct gap 2.58 eV, as in HSE06. The band gap in HSE06 is 2.55 eV, and without phonons nothing is absorbed between the two.", "The transition across r²SCAN+U's least direct gap, at a point near k = (0.65, −0.32, 0.45), is forbidden or nearly so: its Kane energy 2|p|²/m is under 0.01 eV. No transition at that point up to 3.0 eV higher has a mean Kane energy of 1 eV.", "The polarisations' onsets lie close together: their spread, from where one reaches 1 per μm to where all do, is 0.03 eV.", "Up to 10 eV, the mean ε₂, smoothed by 0.1 eV, has 6 peaks, of which the lowest in energy and the most prominent are 1.7 at 3.5 eV, 4.1 at 4.5 eV, 5.0 at 6.0 eV and 4.2 at 8.8 eV.", "The mean index rises by 0.0937 from 656 to 486 nm, for an Abbe number of 12.7, which doesn't count, since the crystal absorbs at or near those wavelengths.", "Sunlight (AM1.5G) offers 5.6 mA/cm² above the band gap of 2.55 eV, of which a film 500 nm thick on a mirror, with no reflection at its front, absorbs 3.2. With only the radiative loss of a perfect absorber with that gap, a film's efficiency would be 6.5%. That is as uncertain as the absorption near the edge.", "The shift exceeds the gap that it corrects, so the strength of the absorption near the edge is uncertain. Where that absorption is strong, the index is uncertain too, even at long wavelengths. In a magnet one shift for all transitions is crude, and those within an ion's own shell, which colour many such crystals, are missing. If p, d or f levels of uranium form a band edge, spin–orbit coupling mixes them, which can brighten a weak or forbidden transition, though not one that parity forbids. r²SCAN+U misplaces the f levels of uranium, so the transitions from or to them are unreliable.", "The remaining notes are on the crystal's structure and ground state.", "The magnetic order is undecided, since the lowest states are too close to rank with confidence.", "The gap depends on the order: in r²SCAN+U and on the same k-points, another state, with opposed spins and no net moment, has a gap that is 0.10 eV wider."]}, "run_times": {"this_property": ["HSE06 single point with band energies (9 atoms, 4×4×4 k-mesh, bands at 3 k-points, spin-polarised): 2.1 min on 16 vCPUs (Intel Xeon).", "r²SCAN+U single point with independent-particle optics, 2 runs (9 atoms, 392 k-points, spin-polarised): 78 s (1 k-point for the optics, 35 empty bands) and 14 min (51 empty bands, k·p interpolation between the k-points) on 4 vCPUs (Intel Xeon).", "Together these used 95 vCPU-minutes."]}}